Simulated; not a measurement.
{"formula": "Gd3Ni8Al", "space_group": "P6_3/mmc", "property": "Bader charges", "method": {"name": "r²SCAN, with Bader's analysis of the density", "program": "our DFT code", "known_error": "In our tests on over 100 crystals, our DFT code's and VASP's mean charges of an element differed by 0.01 e in the median, and by about 0.3 e at most, in perchlorates, where our DFT code's match a calculation with all the electrons."}, "notes": ["Sites are numbered by element in the order of the structure's list, and are given only where an element's atoms differ by 0.05 e or more.", "A Bader charge is not an oxidation state: in a salt it's usually smaller, and in an alloy it also counts how the atoms share the space.", "Our own script averages the atoms' charges, and gives any maximum of the density on a bond between two like atoms of a non-metal or metalloid to those atoms.", "Electrons between the atoms, as in an electride, count as an atom's unless the density has a maximum there.", "The remaining notes are on the crystal's structure and ground state.", "r²SCAN can give a metal moments that are too large, or that the real one lacks, and can choose the wrong order."], "caution": "The crystal's structure or ground state is in some doubt; see the notes after the results.", "structure": {"cell": {"a": 5.047, "c": 15.99}, "sites": [["Gd", "2c", "1/3", "2/3", 0.25], ["Gd", "4f", "1/3", "2/3", 0.0461], ["Ni", "2b", 0, 0, 0.25], ["Ni", "2d", "1/3", "2/3", 0.75], ["Ni", "12k", 0.1685, 0.337, 0.6267], ["Al", "2a", 0, 0, 0]], "relaxed_in": "r²SCAN", "starting_structure": "a calculated one from the Open Quantum Materials Database"}, "values": {"mean_charges_e": {"Gd": 1.35, "Ni": -0.64, "Al": 1.11}, "charges_of_unlike_sites_e": {"Gd1": 1.51, "Gd2": 1.27, "Ni1": -0.31, "Ni2": -0.33, "Ni3": -0.75}, "mean_basin_volumes_Å3": {"Gd": 16.4, "Ni": 14.7, "Al": 9.6}}, "ground_state": {"method": "r²SCAN", "program": "our DFT code", "energy_above_hull_meV_per_atom": 49, "magnetic_order": "ferrimagnetic", "kind_of_order_is_decided_in_this_method": false}, "notes_on_the_results": {"notes": ["The remaining notes are on the crystal's structure and ground state.", "The magnetic order is undecided, since the lowest states are too close to rank with confidence."]}, "run_times": {"this_property": ["Our DFT code, r²SCAN single point with Bader charges (24 atoms, 400 k-points, spin-polarised): 3.6 min on 16 vCPUs (Intel Xeon)."]}}